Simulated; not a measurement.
{"formula": "Sm2O3", "space_group": "C2/m", "property": "relaxed structure and ground state", "method": {"name": "r²SCAN", "program": "our DFT code", "in_general": "The crystal is relaxed with density functional theory in our DFT code, a plane-wave PAW code, using r²SCAN, a meta-GGA functional, with spin. DFT starts from a learned potential's guess (PET-MAD or PET-OMat) where that lies near the starting structure, and from the starting structure too where the guess goes far. A few collinear magnetic orders are tried wherever a moment survives, and the relaxation keeps the starting symmetry unless such an order lowers it. All this is at 0 K, for perfectly ordered crystals, without zero-point energy, spin–orbit coupling, a Hubbard U or long-range dispersion forces.", "caveats": ["Sm's empty 4f level may really lie below the conduction band, and narrow the gap.", "Holding 4f in the core leaves false steps in formation energy. Beyond La's own error against measurement, our sesquioxides in plain r²SCAN are bound too weakly by 0.4 eV for each Pr, 0.25 for Nd and 0.1 for Sm, and too strongly by up to 0.1 for Tb to Er and 0.2 for Tm.", "The steps are smaller in alloys. The energy above competing phases mostly cancels these steps. A frozen 4f shell overstates the lanthanides' contraction. In our r²SCAN tests against measured cells, insulators' volumes were typically 2% too large with Pr or Nd and 1 to 2% too small with Dy to Tm, against 0.5% too large with Y, La or Lu.", "Our PAW files hold the 4f electrons of Sm in the core, as those of a trivalent ion, so its 4f moments and levels are left out unless a method treats that shell by name."]}, "notes": ["Sm is calculated as trivalent, with its 4f electrons held in the core, so their moment and levels are left out. Its PAW file is pslibrary's, regenerated by Quantum ESPRESSO 7.5's atomic code with an added f projector that was set by agreement with VASP.", "Holding 4f in the core leaves false steps in formation energy. Beyond La's own error against measurement, our sesquioxides in plain r²SCAN are bound too weakly by 0.4 eV for each Pr, 0.25 for Nd and 0.1 for Sm, and too strongly by up to 0.1 for Tb to Er and 0.2 for Tm. Gd's and Lu's, with 4f in the valence, are 0.15 and 0.2 too weak on that scale. The steps are smaller in alloys. The energy above competing phases mostly cancels these steps. A frozen 4f shell overstates the lanthanides' contraction. In our r²SCAN tests against measured cells, insulators' volumes were typically 2% too large with Pr or Nd and 1 to 2% too small with Dy to Tm, against 0.5% too large with Y, La or Lu. Sm's empty 4f level may really lie below the conduction band, and narrow the gap."], "structure": {"cell": {"a": 14.233, "b": 3.614, "c": 8.856, "beta": 99.92}, "sites": [["Sm", "4i", 0.1348, 0, 0.4879], ["Sm", "4i", 0.1904, 0, 0.1377], ["Sm", "4i", 0.4663, 0, 0.188], ["O", "2a", 0, 0, 0], ["O", "4i", 0.027, 0, 0.6558], ["O", "4i", 0.2963, 0, 0.3744], ["O", "4i", 0.3248, 0, 0.0279], ["O", "4i", 0.3712, 0, 0.7155]], "relaxed_in": "r²SCAN", "starting_structure": "a measured one from the Crystallography Open Database", "before_relaxation": {"space_group": "C2/m", "cell": {"a": 14.197, "b": 3.627, "c": 8.856, "beta": 99.99}, "sites": [["Sm", "4i", 0.1346, 0, 0.49], ["Sm", "4i", 0.19, 0, 0.1378], ["Sm", "4i", 0.4663, 0, 0.1879], ["O", "2a", 0, 0, 0], ["O", "4i", 0.0259, 0, 0.6562], ["O", "4i", 0.2984, 0, 0.3738], ["O", "4i", 0.325, 0, 0.0265], ["O", "4i", 0.3711, 0, 0.7136]]}}, "values": {"volume_Å3_per_atom": 14.96, "density_g_per_cm3": 7.74, "band_gap_eV": 4.28, "least_direct_gap_eV": 4.4, "magnetic_order_without_4f_moments": "none"}, "measured": ["Measured at an unlisted temperature: a = 14.197 Å, b = 3.627 Å, c = 8.856 Å and β = 99.99° (Schleid and Meyer, Journal of the Less-Common Metals 149, 73, 1989; COD 1530724). The relaxed volume is 0.1% smaller. In the measured cell, the relaxed fractional coordinates put every atom within 0.04 Å of its measured place."], "notes_on_the_results": {"notes": ["Relaxed Sm₂O₃: space group C2/m, 15 atoms in the primitive cell, 14.96 Å³ per atom, 7.74 g/cm³", "Neighbours: Sm1 has 7 O at 2.30 to 2.66 Å. Sm2 has 7 O (6 at 2.29 to 2.47 and 1 at 2.77 Å). Sm3 has 6 O at 2.26 to 2.56 Å [SmO₆ octahedron, uneven bonds, angles 81 to 109°; 1 more O at 3.16 Å]. O1 has 6 Sm (4 at 2.56 and 2 at 2.77 Å). O2 has 4 Sm (2 at 2.27, 1 at 2.31 and 1 at 2.43 Å). O3 has 4 Sm (2 at 2.30, 1 at 2.36 and 1 at 2.66 Å). O4 has 4 Sm (1 at 2.26, 1 at 2.29 and 2 at 2.31 Å). O5 has 5 Sm (1 at 2.32, 2 at 2.47 and 2 at 2.54 Å). The shortest Sm–Sm distance is 3.33 Å.", "Formation energy: −3.716 eV per atom, from rhombohedral Sm (space group R-3m) and O₂ molecules.", "Magnetism: no moments survive from a start with parallel spins. Sm's 4f moment is left out, since its 4f electrons are held in the core.", "Band gap (r²SCAN): 4.28 eV, indirect, from Γ to the zone-boundary point k = (1, 0, 0). The least direct gap is 4.40 eV, at a point near k = (0.88, 0, −0.06). Here k is in the reciprocal axes of the conventional cell."]}, "run_times": {"this_calculation": ["Our DFT code, r²SCAN single point (15 atoms, 60 k-points, spin-polarised): 44 s on 4 vCPUs (Intel Xeon).", "Our DFT code, r²SCAN single point (15 atoms, 200 k-points): 4 s on 16 vCPUs (AMD EPYC).", "Our DFT code, r²SCAN relaxation (15 atoms, 60 k-points, 7 steps): 12 s on 16 vCPUs (AMD EPYC).", "Our DFT code, r²SCAN single point with band energies (15 atoms, 60 k-points, bands at 88 k-points): 5 s on 16 vCPUs (AMD EPYC).", "Our DFT code, r²SCAN single point with band energies, 2 runs (15 atoms, 60 k-points): 13 s (bands at 32 k-points) and 13 s (bands at 11 k-points) on 4 vCPUs.", "Together these used 10 vCPU-minutes."]}}